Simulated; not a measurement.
{"formula": "RbBiSiS4", "space_group": "P2_1/c", "property": "Seebeck coefficient against doping and temperature", "of": {"carriers": "holes"}, "method": {"name": "Boltzmann equation at a constant relaxation time, on r²SCAN's bands with spin–orbit coupling and without rVV10", "program": "The DFT code and BoltzTraP2 26.3.1", "known_error": "In our only tests with gaps over 1 eV in r²SCAN, on three oxides and TiCoSb, whose gaps reach 2.2 eV, it fell short of all 14 measured coefficients, typically by a third. Our checks add no k-points between the lines that a note describes, so a value can occasionally be off by several times what they show, above all where many bands cross near an edge, as in a supercell."}, "notes": ["Each mass is that of one parabolic band with as many holes and the same conductivity or Seebeck coefficient.", "The values without an axis are for grains of all orientations side by side. In so low a symmetry the axes are the conductivity's principal ones, which are found anew at each doping and temperature.", "While one sign of carrier conducts, the coefficient depends on how the relaxation time changes with energy, and not on its length. The second set of values has scattering in proportion to the density of states, which in doped crystals missed measurements by more, nearly always falling short, and sometimes had the wrong sign.", "Doping only moves the Fermi level in the static crystal's bands, which is crude at 10²¹ per cm³. Phonon drag and polarons are left out, and whether the crystal can be so doped or so heated isn't calculated.", "The remaining notes are on the crystal's structure and ground state.", "Without spin–orbit coupling, the gap in r²SCAN+rVV10 of a compound of Pb, Bi or Po can be far wider than the real one, as it is in PbTe and Bi₂Te₃.", "With spin–orbit coupling a gap in r²SCAN+rVV10 is usually too narrow, so it needn't be nearer the real one than the gap without."], "caution": "Some of these results are doubtful; see the notes after them.", "structure": {"cell": {"a": 6.47, "b": 6.731, "c": 17.745, "beta": 108.33}, "sites": [["Rb", "4e", 0.219, 0.2534, 0.4655], ["Bi", "4e", 0.2617, 0.2051, 0.2226], ["Si", "4e", 0.2971, 0.7304, 0.8412], ["S", "4e", 0.0944, 0.7555, 0.414], ["S", "4e", 0.0978, 0.685, 0.7205], ["S", "4e", 0.4775, 0.5065, 0.1351], ["S", "4e", 0.4914, 0.509, 0.3557]], "relaxed_in": "r²SCAN+rVV10", "starting_structure": "a measured one from the Crystallography Open Database"}, "values": {"net_doping_per_cm3": [1e+18, 1e+19, 1e+20, 1e+21], "seebeck_coefficient_microvolt_per_K": {"300 K": [675, 477, 281, 104], "600 K": [754, 555, 358, 167], "900 K": [794, 596, 398, 203]}, "seebeck_coefficient_with_scattering_by_density_of_states_microvolt_per_K": {"300 K": [623, 425, 230, 68], "600 K": [724, 526, 329, 150], "900 K": [777, 579, 382, 193]}, "seebeck_coefficient_by_axis_microvolt_per_K": {"best conducting": {"300 K": [688, 490, 294, 116], "600 K": [766, 568, 370, 179], "900 K": [805, 606, 408, 212]}, "second": {"300 K": [653, 454, 258, 75], "600 K": [718, 520, 321, 125], "900 K": [758, 559, 361, 166]}, "third": {"300 K": [645, 446, 250, 71], "600 K": [717, 518, 321, 128], "900 K": [759, 561, 363, 168]}}, "conductivity_over_relaxation_time_1e18_per_ohm_m_s": {"300 K": [0.011, 0.11, 1.1, 8.1], "600 K": [0.0074, 0.074, 0.72, 6.2], "900 K": [0.0059, 0.059, 0.58, 5.3]}, "conductivity_over_relaxation_time_by_axis_1e18_per_ohm_m_s": {"best conducting": {"300 K": [0.022, 0.22, 2.2, 18], "600 K": [0.016, 0.16, 1.6, 14], "900 K": [0.014, 0.14, 1.4, 13]}, "second": {"300 K": [0.0074, 0.074, 0.7, 4.4], "600 K": [0.0038, 0.038, 0.37, 2.8], "900 K": [0.0026, 0.026, 0.25, 2.1]}, "third": {"300 K": [0.0039, 0.039, 0.36, 2.1], "600 K": [0.0019, 0.019, 0.19, 1.4], "900 K": [0.0013, 0.013, 0.13, 1.1]}}, "undoped_seebeck_coefficient_microvolt_per_K": {"900 K": -385}, "undoped_seebeck_coefficient_with_scattering_by_density_of_states_microvolt_per_K": {"900 K": -891}, "undoped_seebeck_coefficient_by_axis_microvolt_per_K": {"best conducting": {"900 K": -138}, "second": {"900 K": -868}, "third": {"900 K": 763}}, "undoped_conductivity_over_relaxation_time_1e18_per_ohm_m_s": {"900 K": 9.3e-05}, "undoped_conductivity_over_relaxation_time_by_axis_1e18_per_ohm_m_s": {"best conducting": {"900 K": 0.00016}, "second": {"900 K": 0.00011}, "third": {"900 K": 9.9e-06}}, "undoped_carriers_of_each_sign_per_cm3": {"900 K": 4900000000000000.0}, "fermi_level_below_the_valence_band_top_eV": {"300 K": [-0.15, -0.09, -0.02, 0.06], "600 K": [-0.35, -0.23, -0.11, 0.02], "900 K": [-0.57, -0.4, -0.21, -0.02]}, "conductivity_mass_in_electron_masses": {"300 K": [2.5, 2.5, 2.6, 3.5], "600 K": [3.8, 3.8, 3.9, 4.5], "900 K": [4.8, 4.8, 4.9, 5.3]}, "seebeck_mass_in_electron_masses": {"300 K": [4.1, 4.1, 4.1, 3.8], "600 K": [3.8, 3.8, 3.7, 3.6], "900 K": [3.4, 3.4, 3.4, 3.3]}, "highest_power_factor_over_relaxation_time_1e10_W_per_m_K2_s": {"300 K": 11, "600 K": 17, "900 K": 22}, "doping_at_that_power_factor_per_cm3": {"300 K": 4e+20, "600 K": 8e+20, "900 K": 1e+21}, "seebeck_coefficient_at_that_power_factor_microvolt_per_K": {"300 K": 176, "600 K": 182, "900 K": 203}, "gap_of_these_bands_eV": 1.84}, "ground_state": {"method": "r²SCAN+rVV10", "program": "dft", "energy_above_hull_meV_per_atom": 0, "magnetic_order": "none"}, "notes_on_the_results": {"notes": ["The bands have a gap of 1.84 eV, against a gap of 2.30 eV without spin–orbit coupling.", "The sums count the calculated bands' states within 1.2 eV of the band edges, with BoltzTraP2's limit on the Fermi function's argument (fd._FD_XMAX) set to 60. For the second set, our script finds the mean squared velocity at each energy in bins of 0.005 meV, on up to eight randomly shifted k-meshes.", "BoltzTraP2 interpolated the bands from 540 k-points that symmetry leaves distinct, and misses further points near the edges by about 3 meV. The crystal's lattice planes lie up to 16.8 Å apart, so each k-point near a band edge was put on a line of 16 across the zone, at right angles to those planes. As a check, the sums were repeated with lines of half as many, and with a Fourier series that is smoother from one line to the next, each time with other random shifts. That changes the given tables of Seebeck coefficients and conductivities by 3% or less, with a coefficient's size taken as at least 86 μV/K and at most 500.", "The undoped values hang on the gap, and the coefficient above all on the assumption that electrons and holes have the same relaxation time. At 900 K they hold only for a perfect crystal, since a real one's defects can outnumber so few carriers. At 300 and 600 K so few carriers cross the gap that they aren't given.", "The highest power factor is sought among the dopings of 10¹⁷ to 10²¹ per cm³ that give the coefficient the carriers' own sign, and leave the Fermi level within 0.5 eV of the gap. At 900 K it is still rising at one of those limits."]}, "run_times": {"this_property": ["r²SCAN single point (28 atoms, 18 k-points): 25 s on 4 vCPUs (AMD EPYC).", "r²SCAN single point (28 atoms, 60 k-points): 14 s on 16 vCPUs (AMD EPYC).", "r²SCAN single point with band energies, 3 runs (28 atoms, 18 k-points): from 12 s (bands at 15 k-points) to 27 s (bands at 58 k-points) on 16 vCPUs (AMD EPYC), summing to 53 s.", "r²SCAN+SOC single point with band energies, 3 runs (28 atoms, 18 k-points): from 19 s (bands at 21 k-points) to 3.8 min (bands at 142 k-points) on 16 vCPUs, summing to 4.8 min.", "r²SCAN+SOC single point with band energies, 3 runs (28 atoms, 18 k-points): from 3.1 min (bands at 136 k-points) to 5.0 min (bands at 137 k-points) on 16 vCPUs (Intel Xeon), summing to 12 min.", "BoltzTraP2, band interpolation and Boltzmann transport, 3 runs (28 atoms, 24 bands): from 12 s (276 irreducible k-points) to 43 s (540 irreducible k-points) on 4 vCPUs (Intel Xeon), summing to 90 s.", "Together these used 4.9 vCPU-hours."]}}